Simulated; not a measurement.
{"formula": "C8H6N3NaO2", "space_group": "C2/c", "property": "spin–orbit splittings at the band edges", "method": {"name": "r²SCAN with spin–orbit coupling", "program": "dft", "known_error": "In our tests on 11 semiconductors with no atom heavier than tellurium, r²SCAN's split-off energies were typically 5% under the measured ones (in Carrier and Wei, arXiv:cond-mat/0403409), while its gaps are usually too narrow, and its spin splittings have had only one test against measurement (Sakano et al., arXiv:1205.3005)."}, "notes": ["The bands, and so the gap, were made self-consistent with spin–orbit coupling, with no atom moved.", "The crystal has an inversion, which with time reversal keeps every level twofold, so no band's spins are split.", "Coordinates of k are in the reciprocal axes of the conventional cell.", "The remaining notes are on the crystal's structure and ground state.", "The gap in r²SCAN+rVV10 is typically 20 to 30% too narrow, by our tests."], "structure": {"cell": {"a": 11.94, "b": 4.624, "c": 28.603, "beta": 94.21}, "sites": [["Na", "8f", 0.1111, 0.2347, 0.0197], ["C", "8f", 0.0481, 0.0196, 0.185], ["C", "8f", 0.0941, 0.1491, 0.6506], ["C", "8f", 0.1198, 0.2062, 0.2103], ["C", "8f", 0.1552, 0.3036, 0.4559], ["C", "8f", 0.174, 0.1152, 0.4132], ["C", "8f", 0.2089, 0.127, 0.6433], ["C", "8f", 0.2178, 0.4412, 0.8311], ["C", "8f", 0.235, 0.2253, 0.2023], ["O", "8f", 0.0762, 0.2235, 0.4794], ["O", "8f", 0.2161, 0.4792, 0.964], ["N", "8f", 0.0472, 0.3512, 0.6199], ["N", "8f", 0.1262, 0.4508, 0.5953], ["N", "8f", 0.2243, 0.3204, 0.6089], ["H", "8f", 0.0401, -0.0065, 0.8085], ["H", "8f", 0.0881, 0.3444, 0.2369], ["H", "8f", 0.1028, 0.1517, 0.3877], ["H", "8f", 0.1298, 0.4271, 0.8381], ["H", "8f", 0.175, 0.1124, 0.9231], ["H", "8f", 0.2131, 0.1253, 0.7764]], "relaxed_in": "r²SCAN+rVV10", "starting_structure": "a measured one from the Crystallography Open Database"}, "values": {"r²SCAN_gap_without_the_coupling_eV": 3.19, "r²SCAN_gap_with_the_coupling_eV": 3.19, "valence_top_at": "zone-boundary point k = (0.5, 0.5, 0)", "conduction_bottom_at": "zone-boundary point k = (1, 0, 0)", "valence_spin_splitting_meV": 0, "valence_spin_splitting_coefficient_α_eV_Å": 0, "conduction_spin_splitting_meV": 0, "conduction_spin_splitting_coefficient_α_eV_Å": 0}, "ground_state": {"method": "r²SCAN+rVV10", "program": "dft", "energy_above_hull_meV_per_atom": 226, "magnetic_order": "none"}, "notes_on_the_results": {"notes": ["Without the coupling, neither edge is a threefold level that lies clear of the other bands, so no split-off energy is given.", "The remaining notes are on the crystal's structure and ground state.", "Its volume ends 6% smaller than in the measured structure from which it began. The calculation leaves out thermal and zero-point expansion."]}, "run_times": {"this_property": ["r²SCAN single point, 2 runs (80 atoms): 10 s (25 k-points) and 17 s (60 k-points) on 16 vCPUs (AMD EPYC).", "r²SCAN single point with band energies, 2 runs (80 atoms, 25 k-points): 19 s (bands at 25 k-points) and 43 s (bands at 41 k-points) on 16 vCPUs (AMD EPYC).", "r²SCAN+SOC single point with band energies (80 atoms, 25 k-points, with a search for the band edges over many further k-points): 40 s on 16 vCPUs (AMD EPYC).", "Together these used 34 vCPU-minutes."]}}